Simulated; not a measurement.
{"formula": "Tl2MnGaO6", "space_group": "P1", "property": "magnetic ground state among collinear orders", "method": {"name": "r²SCAN", "program": "dft", "known_error": "On insulators without a U in our tests, it told rightly whether a magnet has a net moment or is an antiferromagnet in 124 of 135, missed measured ordered moments by 0.4 μB on average, and gave an order to 9 of 22 that really have none. Its competing phases and elements may have used any of our builds. Put on one zero, their energies agreed within 0.13 meV per atom in nine of ten, but about one magnetic run in fifty ended in another state."}, "notes": ["The moments are spins alone, and a site's is that within a sphere whose radius is about 0.4 of its atom's shortest bond.", "A label such as O5 counts that element's sites, in the structure's order.", "The values with spin–orbit coupling rest on a further run, with no atom moved and the spins started along c. All the others leave it out."], "caution": "Some of these results are doubtful; see the notes after them.", "values": {"magnetic_order": "antiferromagnetic", "kind_of_order_is_decided_in_this_method": false, "net_moment_μB_per_formula_unit": 0.0, "site_moments_μB": {"Mn": [3.23, -3.23], "O5": [0.04, -0.04], "O6": [0.04, -0.04]}, "with_spin_orbit": {"sizes_of_spin_moments_μB": {"Mn": 3.23}}, "without_it_on_the_same_k_points": {"sizes_of_spin_moments_μB": {"Mn": 3.23}}, "list_of_orders": [{"order": "the ground state's order (spins opposed in none of the Mn–Mn pairs at 5.30 Å, all at 5.41 Å and all at 5.43 Å)", "energy_meV_per_magnetic_atom": -3.2}, {"order": "parallel spins", "energy_meV_per_magnetic_atom": 0}, {"order": "spins opposed in all of the Mn–Mn pairs at 5.30 Å, all at 5.41 Å and all at 5.43 Å", "energy_meV_per_magnetic_atom": 0.2}, {"order": "spins opposed in all of the Mn–Mn pairs at 5.30 Å, none at 5.41 Å and none at 5.43 Å", "energy_meV_per_magnetic_atom": 0.2}]}, "structure": {"cell": {"a": 5.303, "b": 5.408, "c": 5.429, "alpha": 61.45, "beta": 89.96, "gamma": 61.94}, "sites": [["Tl", "1a", 0, 0, 0], ["Tl", "1a", 0.4863, 0.0083, 0.4965], ["Mn", "1a", 0.2609, 0.4733, 0.8061], ["Ga", "1a", 0.7596, 0.4702, 0.3046], ["O", "1a", 0.039, 0.34, 0.0819], ["O", "1a", 0.1236, 0.3382, 0.5933], ["O", "1a", 0.4094, 0.5588, 0.0663], ["O", "1a", 0.5097, 0.5646, 0.5725], ["O", "1a", 0.6406, 0.9304, 0.1038], ["O", "1a", 0.8892, 0.9979, 0.5725]], "relaxed_in": "r²SCAN", "starting_structure": "a calculated one from the Alexandria database"}, "ground_state": {"method": "r²SCAN", "program": "dft", "energy_above_hull_meV_per_atom": 98}, "notes_on_the_results": {"notes": ["By their coarse meshes of k-points, the list's energies can be several meV off.", "The magnetic order is undecided, since the lowest states are too close to rank with confidence. One of them has a net moment of 4.0 μB per formula unit, and the values are for another. Spins are parallel out to 5.30 Å, and opposed in all of the Mn–Mn pairs at 5.41 Å and in all at 5.43 Å. The spins form alternating (011) layers, 4.4 Å apart.", "This is the lowest state found from eight collinear starts. The list's distances and energies, per Mn, are from rougher runs with fewer k-points, on the structure relaxed from parallel spins. With the full k-points, and relaxed only where that promised a gain, this state lies 3.3 meV per Mn below parallel spins. Relaxing this order promised next to no gain, so its structure is the one to which the parallel start relaxed. The list leaves out further states, from +1.9 up.", "Without a U, the gap in r²SCAN of a compound with moments on an open d shell can be several times too narrow."]}}